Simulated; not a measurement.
{"step": "AlH(CH3)2* → AlH(CH3)* + CH3*", "covered_by": "PF3*, 3 in the cell, or 3.2 a nm²", "face": "NiAl(110)", "about": "Part of a network of reactions for the thermal atomic layer deposition of NiAl on itself. The slab was cut from the crystal at rev-vdW-DF2's lattice (a = 2.881 Å), and is 6.2 Å thick, with its lowest 50% of atoms held and Al and Ni outermost. In rev-vdW-DF2 it had the lowest surface energy of 8 endings of 5 low-index faces that aren't polar, each in its smallest cell, at chemical potentials midway between those of the film's equilibria with its two neighbouring solids. In rev-vdW-DF2's tests of this slab with Cl, CO and an adatom, a finer k-mesh than the energies' moved an energy of adsorption by up to 0.02 eV (1.2%), a wider cell (where the site was the same) by 0.01 eV (1.1%), and more held layers by 0.04 eV (2.9%), where the percentages are of those energies' mean size.", "method": "Plane-wave PAW DFT in our DFT code. rev-vdW-DF2 made the structures and vibrations, from starts that learned potentials proposed, and r²SCAN+rVV10, optB88-vdW and RPBE are single points on those structures. optB88-vdW is close kin to rev-vdW-DF2, so their agreement shows little. RPBE has no dispersion, so it binds large fragments too weakly, to the slab and to each other. A star marks what is adsorbed. Energies are electronic, with no zero-point energy unless they say so. PET-MAD ran with D3 dispersion. The slab is Al32Ni32, with its lowest 32 atoms held, in a cell of 0.94 nm² by 25 Å, with a dipole correction. Its k-mesh is 2×2 shifted for structures and 3×3 for energies, which are extrapolated from a Gaussian smearing of 0.2 eV. Each energy had a search for lower electronic states. rev-vdW-DF2's also tested for a magnet, and the other methods have spin only where it found one. In a bond or a structure the slab's atoms are marked (s) and the layer's (l), and z is from the slab's highest atom under the layer alone. Atoms count as bonded within 1.22 times the sum of their covalent radii plus 0.1 Å, and hollows of different stacking aren't told apart. Wavenumbers are with the slab held still, so by the reduced mass the stretch of a bond to one of its atoms is too low, by up to about half where that atom is much the lighter. The layer is held still too, so the stretch of a heavy atom's bond to one of its light atoms can be several times too low. The layer's copies are spectators, and whatever the equation names is added to them. Every structure has that same count, which stay whole on the slab but are arranged anew, and its energy is taken against the layer alone, as its own search arranged it, which needn't be the lowest way. What is added can squeeze the spectators into the rest of a small cell, which can cost more than on a wide face at this coverage. Only a metal atom that is added, bare or in a complex, may bond to spectators, and not if one of its ligands is their like. Any other bond to one counts as another species, and so as another step. Whether such a layer would form, or last at a process's temperature, isn't tested here. Each reactant and product is at its lowest found, in a cell of its own with the whole layer. But AlH(CH3)2* was sought by landing the free molecule, so a lower form may lie behind a barrier. A path may pass through such a form, and the values still count from the given one.", "the_layer_alone_in_rev-vdW-DF2": {"copies_by_their_bonds": {"P to 1 Ni": 3}}, "search": "The learned potential PET-MAD began 18 scans and 40 guesses with the bonds half made, tried tops in 64 further arrangements of the spectators, and refined the lowest. DFT tried 3 of its lowest paths, and a lower one may exist. Moves between sites, of the spectators too, are taken to be faster than the step.", "known_errors": ["Against 15 barriers of small molecules on Ru, Rh, Ir and NiAl, derived from measurements (three are those of functionals that match molecular beams, one of them RPBE), the mean absolute error was 0.41 eV (46% of the mean size) in rev-vdW-DF2, 0.50 (55%) in r²SCAN+rVV10, 0.35 (39%) in optB88-vdW and 0.16 (18%) in RPBE. On average rev-vdW-DF2 put the 7 from the gas 0.56 eV (77%) too low, the 5 splittings on the surface 0.29 eV (31%) too low and the 3 recombinations 0.28 eV (22%) too high. In rev-vdW-DF2, 29 differences between them of over 0.2 eV (0.87 on average) were 58% off, and 86% had the right sign. So rev-vdW-DF2 missed our pass mark (0.2 eV and 25%, with differences under 50% off and 85% right in sign). RPBE met it. Trends between faces are barely tested. No measured case had a halogen, a precursor or a large ligand, or was on Mo or a silicide.", "In all 26 whole reactions that were checked against tabulated enthalpies (of metal halides, carbonyls and RuO₄), all four methods put the way from the gaseous precursor to the film too far uphill, by a mean 1.6 to 1.9 eV a molecule (47% to 57% of the mean size). Their spread doesn't show this error, and how it's shared among the steps is unknown.", "That check is of clean faces. Among spectators only two values were checked, water's binding among O on Ru and CO's barrier to burning among O on Rh (with 0.44 of a layer, against the measured 0.5), and the mean absolute error was 0.18 eV (20% of the mean size) in rev-vdW-DF2, 0.33 (37%) in r²SCAN+rVV10, 0.18 (21%) in optB88-vdW and 0.27 (30%) in RPBE. These are too few for a pass.", "A lower arrangement may exist. A fragment that is no step's reactant has seldom had such a start.", "Of 161 random states and tops on covered faces, a search twice as long from another seed found one lower by over 0.1 eV for 29 (18%), by 1.12 eV at most, and only a higher one for 25. It found one for 1 of the 2 that had none.", "In 14 random cases with no spin in the narrower cells, VASP's r²SCAN+rVV10 gave the saddles' heights over their two ends within 0.008 eV of this program's on average (1.0% of their mean size), and 0.04 eV at worst."], "outcome": "The top is a saddle that was converged on DFT's forces, with a negative curvature along its mode. DFT relaxations from its two sides gave the structures before and after it. Those could stop at 0.05 eV/Å, so either may be a shelf and no true minimum.", "top_above_the_reactants_eV": {"covered": {"rev-vdW-DF2": 0.37, "r²SCAN+rVV10": 0.35, "optB88-vdW": 0.43, "RPBE": 0.48, "range": "0.13 eV, 32% of their mean size (0.08 eV without RPBE)"}, "clean": {"rev-vdW-DF2": 0.39, "r²SCAN+rVV10": 0.31, "optB88-vdW": 0.43, "RPBE": 0.53}}, "top_above_the_free_molecule_eV": {"covered": {"rev-vdW-DF2": -1.24, "r²SCAN+rVV10": -1.6, "optB88-vdW": -1.2, "RPBE": 0.02, "range": "1.62 eV, 160% of their mean size (0.40 eV without RPBE)", "signs": "too near zero to tell"}, "clean": {"rev-vdW-DF2": -1.4, "r²SCAN+rVV10": -1.78, "optB88-vdW": -1.29, "RPBE": -0.54}}, "top_above_the_products_eV": {"covered": {"rev-vdW-DF2": 0.49, "r²SCAN+rVV10": 0.55, "optB88-vdW": 0.44, "RPBE": 0.65, "range": "0.21 eV, 39% of their mean size (0.11 eV without RPBE)"}, "clean": {"rev-vdW-DF2": 0.11, "r²SCAN+rVV10": 0.2, "optB88-vdW": 0.04, "RPBE": 0.13}}, "reaction_energy_eV": {"covered": {"rev-vdW-DF2": -0.12, "r²SCAN+rVV10": -0.21, "optB88-vdW": -0.01, "RPBE": -0.17, "range": "0.20 eV, 157% of their mean size (0.20 eV without RPBE)", "signs": "too near zero to tell"}, "clean": {"rev-vdW-DF2": 0.28, "r²SCAN+rVV10": 0.11, "optB88-vdW": 0.39, "RPBE": 0.39}}, "rise_of_the_top_from_the_clean_face_eV": {"rev-vdW-DF2": 0.16, "r²SCAN+rVV10": 0.18, "optB88-vdW": 0.1, "RPBE": 0.55, "range": "0.45 eV, 182% of their mean size (0.08 eV without RPBE)", "signs": "agree"}, "entrance": "PET-MAD pressed the molecule through the layer onto the slab and lifted it off in several ways, and DFT relaxed only the highest point of the lowest one or two, with the height of its centre held and springs that keep its bonds from stretching far, which can raise it. A point whose layer then moved by over 0.8 Å is passed over, so the easiest way in may be lower. It lay 4.9 Å from the slab, and at -0.20 eV against the free molecule in rev-vdW-DF2. So no clear barrier over the gas was seen, but the potential may hide one further in. The layer moved by up to 0.5 Å in that relaxation, so a point further in may lie higher.", "rates": {"about": "By transition-state theory, at kT/h over the highest in free energy of the top and the two sides, with no tunnelling, diffusion or count of equivalent paths. Where two fragments meet, a constant is per site, and is to be multiplied by both coverages. The adsorbate's atoms vibrate harmonically on a rigid slab, with imaginary modes and those under 50 cm⁻¹ raised to that, which understates the entropy of what is loosely bound. They leave out the layer's own vibrations and the entropy of its arrangements.", "°C": [200, 300, 400], "forward": {"rev-vdW-DF2_zero_point_change_to_the_top_eV": -0.04, "rev-vdW-DF2_prefactor_over_the_top_at_300_°C_per_s": "4.7e+12", "log10_rate_constant_per_s": {"rev-vdW-DF2": [9.1, 9.7, 10.2], "r²SCAN+rVV10": [9.3, 9.9, 10.4], "optB88-vdW": [8.5, 9.2, 9.7], "RPBE": [7.9, 8.8, 9.4], "range": [1.4, 1.1, 1.0], "range_without_RPBE": [0.8, 0.7, 0.7]}}, "backward": {"rev-vdW-DF2_zero_point_change_to_the_top_eV": 0.01, "rev-vdW-DF2_prefactor_over_the_top_at_300_°C_per_s": "2.3e+12", "log10_rate_constant_per_s": {"rev-vdW-DF2": [7.0, 8.0, 8.6], "r²SCAN+rVV10": [6.4, 7.4, 8.2], "optB88-vdW": [7.6, 8.4, 9.0], "RPBE": [5.3, 6.6, 7.4], "range": [2.3, 1.8, 1.6], "range_without_RPBE": [1.2, 1.0, 0.8]}}, "from_the_gas": {"about": "Of an ideal gas that is trapped at every collision, and then either leaves or takes this step, on 15 sites a nm². It assumes a free way to where the path begins, which may be a ready hole in the layer, so the real chance may be orders of magnitude lower.", "collisions_per_site_and_s_at_10_Pa": [11000.0, 9600.0, 8900.0], "log10_chance_per_collision_if_the_way_in_is_free": {"rev-vdW-DF2": [0.0, 0.0, 0.0], "r²SCAN+rVV10": [0.0, 0.0, 0.0], "optB88-vdW": [0.0, 0.0, 0.0], "RPBE": [-6.6, -6.4, -6.3], "range": [6.6, 6.4, 6.3], "range_without_RPBE": [0.0, 0.0, 0.0]}}}, "in_rev-vdW-DF2": {"apart": {"AlH(CH3)2*": "Al to 2 Al and 2 Ni; H to 1 Ni", "AlH(CH3)*": "Al to 2 Al and 2 Ni; H to 1 Ni", "CH3*": "C to 1 Al and 2 Ni"}, "along_the_path": {"before": {"eV_against_the_top_on_the_structures_mesh": -0.39, "parting_Al1–C6_Å": 1.99, "bonded": "Al to 2 Al and 2 Ni; H to 1 Ni"}, "top": {"eV_against_the_top_on_the_structures_mesh": 0.0, "parting_Al1–C6_Å": 2.82, "bonded": "Al to 2 Al and 2 Ni; C to 1 Al; H to 1 Ni"}, "after": {"eV_against_the_top_on_the_structures_mesh": -0.11, "parting_Al1–C6_Å": 3.39, "bonded": "Al to 2 Al and 2 Ni; C to 2 Al and 1 Ni; H to 1 Ni"}}, "at_the_top": {"bonds_to_the_slab_Å": {"Al1–Ni(s)": [2.35, 2.43], "Al1–Al(s)": [2.79, 2.82], "C6–Al(s)": [2.11], "H10–Ni(s)": [1.57]}, "own_bonds_Å": {"Al1–C2": 1.95, "Al1–H10": 1.84}, "bader_charge_e": 0.05, "bader_charges_e": {"Al1": 1.87, "C2": -0.73, "C6": -0.72}, "work_function_eV": {"the_layer_alone": 5.2, "with_it": 4.87}, "wavenumbers_cm-1": "84i 85 92 114 160 179 239 241 291 351 381 503 630 642 655 661 971 1177 1182 1362 1391 1395 1408 1581 2768 2940 2944 2997 3018 3020", "to_the_nearest_spectators_Å": ["H8–F(l) 2.41", "H9–P(l) 2.71", "H10–P(l) 3.10"], "structure_Å": "Al1 0.00 0.00 1.70; C2 -0.04 -0.39 3.61; H3 0.92 -0.85 3.92; H4 -0.84 -1.11 3.85; H5 -0.19 0.52 4.21; C6 -2.59 1.11 1.85; H7 -3.66 1.44 1.89; H8 -2.60 0.08 2.24; H9 -2.09 1.73 2.61; H10 0.72 1.69 1.50; Al(s) -1.68 1.47 -0.02; Al(s) 1.78 -0.94 -0.22; Ni(s) 0.86 1.46 -0.05; Ni(s) -0.70 -0.91 -0.34; F(l) -4.47 -1.27 2.96; P(l) -2.50 4.34 2.03; P(l) 2.77 3.93 2.10"}}, "run_times": ["a search for a fragment's layers with the learned potential PET-MAD (96 atoms): 1,125 s on 16 vCPUs (AMD EPYC).", "anneals by molecular dynamics, and relaxations with a learned potential, and not DFT (76 atoms): 105 s on one shared H100.", "relaxations with a learned potential, and not DFT (76 atoms): 1 s on one shared H100.", "rev-vdW-DF2 relaxation of a slab in our DFT code, 5 runs (76 atoms): 41 to 126 s each on 16 vCPUs (AMD EPYC).", "rev-vdW-DF2 single point on a slab in our DFT code, with a search for lower electronic states, 4 runs (76 to 86 atoms): 14 to 255 s each on 16 vCPUs (AMD EPYC, Intel Xeon).", "a search for a fragment's poses with the learned potential PET-MAD (74 atoms): 594 s on 16 vCPUs (AMD EPYC).", "a search for a step's saddles with the learned potential PET-MAD, 2 runs (74 to 86 atoms): 321 to 1,548 s each on 16 vCPUs (AMD EPYC, Intel Xeon).", "a search for a fragment's poses among spectators with the learned potential PET-MAD (86 atoms): 1,234 s on 16 vCPUs (Intel Xeon).", "rev-vdW-DF2 search for a saddle and its ends in our DFT code, with the learned potential PET-MAD choosing the steps (86 atoms): 573 s on 16 vCPUs (AMD EPYC).", "r²SCAN+rVV10 single point on a slab in our DFT code, with a search for lower electronic states, 2 runs (76 to 86 atoms): 115 to 190 s each on 16 vCPUs (AMD EPYC, Intel Xeon).", "optB88-vdW single point on a slab in our DFT code, with a search for lower electronic states, 2 runs (76 to 86 atoms): 42 to 49 s each on 16 vCPUs (AMD EPYC, Intel Xeon).", "RPBE single point on a slab in our DFT code, with a search for lower electronic states, 2 runs (76 to 86 atoms): 26 to 29 s each on 16 vCPUs (AMD EPYC).", "rev-vdW-DF2 force constants of an adsorbate by finite differences in our DFT code, 2 runs (86 atoms): 299 to 409 s each on 16 vCPUs (AMD EPYC)."]}